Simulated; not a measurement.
{"material": "amorphous SiO₂/largely crystalline HfO₂ with an oxide layer of 50% In and 50% La, at 10.9×10¹⁴ cations/cm²", "family": "thinner and thicker dipole layers between amorphous silica and largely crystalline hafnia", "design": {"dopant": "In", "codopant": "La", "share": 50, "cations": 12}, "added_cations_1e14_per_cm2": {"In": 5.44, "La": 5.44}, "method": "Learned potentials made this structure. NEP89 quenched the two films, and PET-MAD relaxed them, and then, with every mass set to 25 u, melted the middle of the stack at 5000 K, held it at 3200 K for 4.5 ps, cooled it to 1400 K in 9 ps and then to 100 K, and relaxed it. r²SCAN at 500 eV (PAW, Γ point, dipole correction) then relaxed it for up to 12 steps, towards 0.12 eV/Å. Atoms tagged 0 stayed where the potentials put them, and those tagged 2 moved as one body. The undoped stacks' and crystalline oxides' values were calculated beforehand in the DFT code, with the same PAW files. A threshold shift is the vacuum step of a blank, which is the same stack with a layer of HfO₂, less this stack's. The blank's layer has as many cations as this one. What HSE06 adds to the blank is taken from a blank with eight. No cell was tested for whether bonds still join the silica to the hafnia.", "check_against_measurements": "At this dose the method failed its check. With La, Al and Y, mean shifts from the blank were 0.37 V off, where predicting no shift gives 0.29, though the three came out in the measured order. From the stack with no layer, which wasn't the check's zero, they were 0.20 V off. The measured values were interpolated or scaled from other doses, and the other elements and quantities are unchecked at this one. No measured shift was compared for In. Measured with La alone, in other stacks: −55 mV for each 10¹⁴/cm² (Suarez-Segovia et al., IEEE Electron Device Letters), and −0.35 V from a cap of unknown dose (Sato et al., VLSI Symposium 2008).", "limits": "There is no silicon channel, gate metal or fixed charge, and the layer was put at the interface by hand. The potentials have no explicit long-range electrostatics. PET-MAD's energies favour large dipoles more than r²SCAN's do, so it probably exaggerates differences between layers. The slab's free faces can set its gap. The melt's height is fixed by an assumed volume for each oxide, which the added thickness mostly repeats.", "note": "This is one small glass. Its step scatters from glass to glass by 0.6 to 1.2 V, depending on the layer, so only the mean of many is a prediction. A state's shares are as the DFT code divides it among the atoms, and another division would give other shares.", "zero_of_the_shifts": "The blank only adds HfO₂ to HfO₂, which should shift nothing, yet its vacuum step lies 0.41 ± 0.05 V from that of the stack with no layer, for an unknown cause. So the zero of these shifts is unsure by about that much, and those from the blank were mostly more negative than the measured ones.", "threshold_shift_of_all_cells_V": {"mean": -0.712, "standard_error": 0.066, "cells": 126, "mean_from_the_stack_with_no_layer": -0.309}, "r2SCAN": {"vacuum_step_hafnia_less_silica_eV": 0.018, "slab_gap_eV": 3.092, "highest_filled_state_shares": {"O": 0.95, "Si": 0.0, "Hf": 0.05, "La": 0.0, "In": 0.0}, "lowest_empty_state_shares": {"O": 0.59, "Si": 0.02, "Hf": 0.06, "La": 0.03, "In": 0.29}, "threshold_shift_V": -1.357, "largest_force_left_eV_per_angstrom": 0.119, "dopants": {"In": {"effective_coordination_number": 4.67, "oxygen_bond_angstrom": 2.123, "share_of_its_oxygens_on_Si": 0.21, "share_of_its_oxygens_on_Hf": 0.75}, "La": {"effective_coordination_number": 5.29, "oxygen_bond_angstrom": 2.449, "share_of_its_oxygens_on_Si": 0.44, "share_of_its_oxygens_on_Hf": 0.52}}, "Si_O_Si_bridges": 42, "oxygens_on_one_Si": 12, "O_O_bonds": 0}, "structure_from_the_learned_potentials": {"cell_angstrom": [10.5, 10.5, 31.0], "elements": "O O O O O O O O O O Si O O Si O Si O Si Si Si O O Si O Si Si O O O O O O O O O Si Si Si Si O O O O Si Si Si Si O O O O O O Si O Si Si Si O Si Si O O O Si O O O O O O O Hf O O Hf O O O Hf Hf O Hf O Hf Hf Hf Hf O Hf O O Hf O O O Hf Hf Hf O O O O O O O O O O O O Hf Hf O Hf Hf O O O Hf O O Hf O O O O O Hf O O O O O O Hf O O Hf O O O O Hf O La O O O O La O In In In O In O La O O O O O O La O O In O La La O In", "tags": "000000101001100110010111001110000001011111110011010100101011101010111111111211222211112211212122112222211112221211221211111121212122122122112222111111111111111111111111111111", "positions_angstrom": [[5.554, 1.892, 6.422], [6.562, 4.452, 5.914], [10.26, 9.547, 7.86], [0.335, 1.472, 8.979], [4.855, 10.169, 7.787], [3.696, 0.195, 5.446], [10.111, 6.644, 13.409], [0.95, 10.071, 5.533], [1.648, 8.108, 12.421], [6.982, 8.707, 7.888], [5.445, 3.518, 6.717], [2.942, 4.017, 16.616], [3.278, 9.202, 10.212], [2.313, 3.588, 6.35], [0.058, 5.784, 8.125], [3.442, 7.648, 9.768], [3.83, 4.255, 11.282], [0.138, 5.9, 6.511], [1.889, 1.726, 8.582], [4.858, 5.558, 11.326], [4.656, 7.613, 8.692], [2.118, 7.052, 9.08], [1.499, 3.375, 16.953], [7.891, 3.892, 10.062], [2.177, 0.62, 5.906], [10.296, 10.442, 9.188], [6.644, 1.366, 10.197], [2.495, 0.304, 12.247], [8.677, 2.161, 11.731], [8.821, 9.131, 5.829], [3.919, 3.954, 6.259], [5.776, 3.847, 8.307], [0.394, 7.495, 6.161], [2.238, 0.575, 7.515], [6.264, 9.827, 5.646], [6.492, 9.086, 11.798], [7.304, 8.705, 6.274], [2.205, 1.759, 13.102], [0.9, 6.045, 9.475], [1.196, 8.798, 17.896], [8.841, 0.122, 9.777], [5.978, 5.548, 10.17], [3.87, 6.804, 11.068], [2.17, 4.308, 11.476], [7.601, 5.665, 6.357], [6.919, 4.729, 9.111], [7.989, 0.88, 10.916], [6.304, 3.084, 12.292], [7.612, 5.646, 7.979], [1.529, 4.647, 10.034], [9.173, 5.46, 5.91], [7.677, 10.209, 12.009], [2.057, 3.175, 7.898], [10.387, 9.056, 6.317], [0.762, 9.826, 10.327], [5.102, 0.3, 6.303], [7.14, 6.178, 12.98], [5.566, 8.991, 8.653], [1.751, 2.831, 11.932], [2.231, 10.287, 10.74], [7.742, 3.531, 11.681], [7.103, 7.134, 5.82], [1.684, 5.429, 12.532], [1.957, 2.213, 5.484], [0.73, 6.828, 12.261], [1.336, 4.87, 6.0], [5.35, 9.517, 12.845], [7.362, 6.454, 14.563], [3.729, 2.175, 13.458], [0.099, 6.667, 10.738], [2.72, 1.213, 9.9], [5.978, 9.18, 10.234], [6.64, 0.912, 21.338], [7.769, 9.626, 21.546], [4.546, 6.28, 17.807], [1.346, 7.264, 24.021], [5.176, 9.791, 21.192], [0.986, 4.08, 18.384], [8.346, 5.899, 25.497], [10.096, 4.6, 25.126], [4.848, 2.015, 24.024], [4.848, 5.896, 25.494], [10.31, 0.676, 21.407], [3.712, 10.428, 15.649], [1.399, 8.56, 19.89], [3.877, 5.852, 16.056], [6.594, 9.848, 25.123], [6.599, 4.603, 25.124], [1.511, 1.774, 17.099], [6.486, 8.072, 21.529], [6.595, 8.376, 23.732], [10.128, 9.696, 20.087], [1.345, 2.014, 24.026], [1.216, 4.746, 21.399], [1.345, 8.704, 25.546], [8.344, 0.646, 25.501], [6.854, 0.488, 17.471], [10.019, 5.988, 21.407], [10.094, 9.85, 25.124], [3.097, 3.125, 23.74], [10.096, 3.126, 23.738], [8.343, 8.705, 25.543], [4.85, 3.456, 25.551], [3.437, 4.412, 20.262], [1.244, 7.217, 21.806], [4.84, 1.768, 21.904], [5.252, 1.746, 17.383], [4.843, 0.646, 25.496], [10.096, 8.375, 23.734], [3.096, 8.377, 23.734], [0.312, 3.781, 15.875], [8.346, 7.264, 24.019], [1.627, 3.164, 20.23], [7.353, 0.457, 19.442], [4.845, 7.264, 24.02], [3.097, 4.6, 25.126], [1.452, 1.92, 21.871], [1.347, 5.895, 25.495], [8.485, 1.838, 17.536], [8.461, 2.781, 19.332], [2.978, 7.255, 19.843], [4.765, 7.032, 21.911], [2.984, 5.998, 21.388], [1.983, 6.657, 15.632], [8.347, 3.457, 25.551], [8.488, 1.746, 21.8], [10.093, 5.847, 23.539], [1.689, 9.956, 21.348], [8.346, 2.013, 24.026], [5.735, 9.301, 17.37], [1.345, 3.453, 25.554], [3.088, 0.598, 23.54], [8.547, 9.313, 17.414], [3.096, 5.849, 23.54], [10.092, 0.597, 23.541], [3.44, 0.45, 21.152], [4.846, 8.704, 25.547], [6.593, 0.598, 23.54], [10.193, 8.454, 16.746], [6.62, 7.728, 19.588], [1.343, 0.645, 25.498], [6.598, 5.848, 23.536], [6.599, 3.126, 23.737], [3.094, 9.851, 25.124], [5.465, 4.475, 15.915], [4.99, 3.797, 18.684], [7.935, 3.124, 14.88], [8.31, 7.04, 21.885], [10.208, 7.082, 19.585], [7.096, 0.482, 15.448], [9.582, 1.507, 15.387], [7.979, 4.458, 17.934], [8.329, 9.008, 19.488], [4.662, 8.147, 18.762], [3.243, 0.623, 17.541], [1.068, 1.491, 14.135], [0.376, 5.613, 14.955], [3.307, 9.784, 19.21], [5.622, 2.326, 14.869], [4.393, 7.464, 15.029], [5.571, 5.697, 12.758], [7.182, 7.642, 12.219], [3.11, 1.851, 19.614], [10.351, 2.034, 19.891], [6.61, 2.788, 20.018], [6.161, 8.778, 15.053], [9.26, 4.534, 20.223], [8.092, 4.969, 12.403], [9.81, 5.434, 18.334], [0.133, 9.495, 15.228], [2.428, 8.967, 14.466], [4.796, 1.774, 11.234], [9.623, 6.45, 16.508], [7.563, 4.842, 15.921]]}, "structure_after_r2SCAN": {"cell_angstrom": [10.5, 10.5, 31.0], "elements": "O O O O O O O O O O Si O O Si O Si O Si Si Si O O Si O Si Si O O O O O O O O O Si Si Si Si O O O O Si Si Si Si O O O O O O Si O Si Si Si O Si Si O O O Si O O O O O O O Hf O O Hf O O O Hf Hf O Hf O Hf Hf Hf Hf O Hf O O Hf O O O Hf Hf Hf O O O O O O O O O O O O Hf Hf O Hf Hf O O O Hf O O Hf O O O O O Hf O O O O O O Hf O O Hf O O O O Hf O La O O O O La O In In In O In O La O O O O O O La O O In O La La O In", "tags": "000000101001100110010111001110000001011111110011010100101011101010111111111211222211112211212122112222211112221211221211111121212122122122112222111111111111111111111111111111", "positions_angstrom": [[5.554, 1.892, 6.422], [6.562, 4.452, 5.914], [10.26, 9.547, 7.86], [0.335, 1.472, 8.979], [4.855, 10.169, 7.787], [3.696, 0.195, 5.446], [10.076, 6.728, 13.368], [0.95, 10.071, 5.533], [1.619, 8.168, 12.383], [6.982, 8.707, 7.888], [5.445, 3.518, 6.717], [2.936, 4.183, 16.545], [3.263, 9.197, 10.188], [2.313, 3.588, 6.35], [0.058, 5.784, 8.125], [3.432, 7.638, 9.758], [3.788, 4.242, 11.318], [0.138, 5.9, 6.511], [1.889, 1.726, 8.582], [4.82, 5.536, 11.326], [4.656, 7.613, 8.692], [2.121, 7.023, 9.059], [1.523, 3.471, 16.867], [7.908, 3.931, 10.076], [2.177, 0.62, 5.906], [10.296, 10.442, 9.188], [6.677, 1.437, 10.235], [2.524, 0.328, 12.226], [8.697, 2.234, 11.755], [8.821, 9.131, 5.829], [3.919, 3.954, 6.259], [5.776, 3.847, 8.307], [0.394, 7.495, 6.161], [2.238, 0.575, 7.515], [6.264, 9.827, 5.646], [6.533, 9.197, 11.743], [7.304, 8.705, 6.274], [2.207, 1.75, 13.136], [0.898, 6.029, 9.48], [1.03, 8.922, 17.783], [8.836, 0.194, 9.726], [5.943, 5.514, 10.17], [3.85, 6.796, 11.054], [2.138, 4.309, 11.514], [7.601, 5.665, 6.357], [6.919, 4.729, 9.111], [8.041, 0.95, 10.91], [6.31, 3.096, 12.326], [7.612, 5.646, 7.979], [1.495, 4.625, 10.061], [9.173, 5.46, 5.91], [7.803, 10.213, 11.948], [2.057, 3.175, 7.898], [10.387, 9.056, 6.317], [0.754, 9.838, 10.334], [5.102, 0.3, 6.303], [7.052, 6.279, 12.98], [5.566, 8.991, 8.653], [1.673, 2.863, 12.041], [2.229, 10.285, 10.736], [7.726, 3.596, 11.704], [7.103, 7.134, 5.82], [1.657, 5.478, 12.529], [1.957, 2.213, 5.484], [0.711, 6.878, 12.236], [1.336, 4.87, 6.0], [5.395, 9.851, 12.683], [7.25, 6.658, 14.533], [3.718, 2.198, 13.493], [0.091, 6.69, 10.713], [2.72, 1.219, 9.902], [5.983, 9.267, 10.196], [6.596, 1.039, 21.272], [7.696, 9.748, 21.471], [4.488, 6.598, 17.666], [1.321, 7.408, 23.939], [5.127, 9.921, 21.011], [0.94, 4.169, 18.272], [8.32, 6.042, 25.414], [10.071, 4.743, 25.043], [4.823, 2.159, 23.942], [4.823, 6.04, 25.411], [10.312, 0.806, 21.328], [3.733, 10.371, 15.583], [1.352, 8.711, 19.765], [3.751, 6.055, 15.996], [6.569, 9.992, 25.041], [6.574, 4.746, 25.042], [1.618, 1.881, 17.029], [6.476, 8.157, 21.455], [6.569, 8.519, 23.649], [10.077, 9.794, 20.061], [1.32, 2.157, 23.943], [1.207, 4.884, 21.29], [1.32, 8.848, 25.464], [8.319, 0.79, 25.418], [6.87, 0.678, 17.416], [10.011, 6.118, 21.34], [10.069, 9.994, 25.042], [3.072, 3.269, 23.657], [10.071, 3.269, 23.655], [8.318, 8.849, 25.461], [4.824, 3.599, 25.468], [3.432, 4.582, 20.145], [1.203, 7.356, 21.721], [4.802, 1.886, 21.845], [5.25, 1.939, 17.297], [4.817, 0.79, 25.413], [10.071, 8.519, 23.652], [3.071, 8.52, 23.651], [0.375, 3.786, 15.721], [8.32, 7.407, 23.936], [1.635, 3.291, 20.136], [7.417, 0.645, 19.385], [4.82, 7.408, 23.937], [3.072, 4.743, 25.044], [1.459, 2.061, 21.786], [1.322, 6.038, 25.412], [8.523, 1.991, 17.489], [8.428, 2.856, 19.349], [2.924, 7.403, 19.766], [4.73, 7.178, 21.817], [2.951, 6.14, 21.296], [1.783, 6.798, 15.703], [8.322, 3.6, 25.468], [8.464, 1.889, 21.689], [10.068, 5.99, 23.456], [1.653, 10.1, 21.25], [8.321, 2.157, 23.943], [5.65, 9.573, 17.407], [1.32, 3.597, 25.471], [3.063, 0.741, 23.457], [8.435, 9.409, 17.361], [3.071, 5.992, 23.457], [10.066, 0.741, 23.458], [3.396, 0.602, 21.072], [4.82, 8.848, 25.465], [6.568, 0.742, 23.457], [10.016, 8.456, 16.695], [6.599, 7.818, 19.512], [1.318, 0.789, 25.416], [6.572, 5.992, 23.454], [6.574, 3.27, 23.654], [3.069, 9.995, 25.042], [5.443, 4.728, 15.932], [5.061, 4.025, 18.597], [7.961, 3.402, 14.893], [8.296, 7.176, 21.797], [10.164, 7.174, 19.486], [7.074, 0.699, 15.399], [9.514, 1.646, 15.34], [7.827, 4.559, 17.993], [8.287, 9.136, 19.435], [4.628, 8.357, 18.793], [3.338, 0.757, 17.452], [1.123, 1.296, 14.168], [0.29, 5.653, 14.909], [3.188, 9.925, 19.104], [5.687, 2.646, 14.827], [4.16, 7.574, 14.81], [5.513, 5.702, 12.766], [7.038, 7.703, 12.152], [3.118, 1.994, 19.554], [10.361, 2.139, 19.813], [6.541, 2.884, 19.97], [5.783, 9.065, 15.039], [9.23, 4.617, 20.22], [8.017, 5.069, 12.395], [9.729, 5.477, 18.324], [-0.136, 9.524, 15.185], [2.119, 9.118, 14.483], [4.825, 1.596, 11.356], [9.429, 6.411, 16.448], [7.547, 5.125, 15.961]]}, "run_times": ["melt and quench of 2 cells with the learned potential PET-MAD, 64 runs (174 atoms): 2,218 to 4,965 s each on 4 vCPUs (AMD EPYC, Intel Xeon).", "r²SCAN relaxation, 128 runs (174 atoms): 149 to 1,180 s each on 16 vCPUs (AMD EPYC, Intel Xeon).", "HSE06 single point, 4 runs (174 atoms): 470 to 795 s each on 16 vCPUs (AMD EPYC, Intel Xeon)."]}